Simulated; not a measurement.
{"material": "amorphous Ta₀.₆Ge₀.₄O₂.₃ on Ge₇Sn", "family": "amorphous insulators on silicon, germanium and other cubic channels", "design": {"channel": "Ge7Sn", "host": "Ta", "guest": "Ge", "share": 0.4, "nitrogen": 0}, "what": "one cell of amorphous Ta₀.₆Ge₀.₄O₂.₃", "formula": "Ta18Ge12O69", "method": "Quenched from the melt with the learned potential PET-MAD, which also gave the vibrations, and relaxed with its cell in r²SCAN (our DFT code). The gap with vibrations is from one snapshot, so its difference from the gap at rest is noisy. A gap is at Γ. It passes over one filled level for every 20 anions, and up to as many empty ones that are spread over fewer than ten atoms. The optical permittivity is from r²SCAN in VASP.", "check_against_measurements": {"summary": "This method failed its check, against internal photoemission from one group on 12 channels and photoemission from seven groups on silicon. Between channels, a change in the insulator's conduction edge over the channel's valence edge was 0.68 eV off (root mean square), where 0.5 was allowed and predicting no change gives 0.70. A change of insulator was 0.69 eV off for electrons, against 0.64, and 0.87 for holes, against 0.92. Without silica, both were about twice as far off as predicting no change. Against internal photoemission, the conduction edges of insulators other than silica lay 0.5 eV too low on silicon, on average, and 0.5 eV too high on germanium. Barriers for holes were 0.7 eV too high on average, and Al₂O₃'s and HfO₂'s on silicon 0.9 to 2.3 eV too high. Nine of the alloy channels weren't compared, SiGe among them. The channel's gap, which the barrier for electrons subtracts, is unchecked, as are the density, the permittivity and the bonds.", "properties": {}}, "caveats": ["By our own rule, a cell is partly crystallised if its cations' strongest Bragg peak is over half a perfect crystal's. Glassy ones have 0.15 to 0.4 of it, and some lie between.", "The hybrid's gaps of these glasses can miss those of real films by about 2 eV either way. Silica's is 9.9 eV against a measured 8.9 (Afanas'ev and Stesmans, 2000)."], "quench_ps": 14.4, "partly_crystallised": false, "density_g_cm3": 5.65, "optical_permittivity_zz": 3.394, "gap_ev": {"r2scan": 4.08, "hse06": 5.2, "dielectric_dependent_pbe0": 6.403, "dielectric_dependent_pbe0_with_vibrations": 6.181}, "cations": {"Ge": {"anions_around": 4.083, "median_bond_angstrom": 1.745}, "Ta": {"anions_around": 5.556, "median_bond_angstrom": 1.941}}, "largest_force_left_ev_angstrom": 0.049, "structure_from_learned_potential": {"lattice_angstrom": [[11.529, 0.0, 0.0], [0.0, 11.529, 0.0], [0.0, 0.0, 11.529]], "sites_fractional": [["O", 0.5502, 0.6125, 0.644], ["Ge", 0.6766, 0.1857, 0.0553], ["Ta", 0.3319, 0.7727, 0.6858], ["O", 0.9337, 0.6374, 0.5512], ["O", 0.8654, 0.0785, 0.5712], ["O", 0.016, 0.9436, 0.2003], ["O", 0.1227, 0.4639, 0.2578], ["Ge", 0.5637, 0.6118, 0.4935], ["O", 0.0315, 0.2586, 0.8263], ["O", 0.2336, 0.7599, 0.8234], ["Ta", 0.3418, 0.0213, 0.0319], ["O", 0.4315, 0.4718, 0.114], ["O", 0.065, 0.1512, 0.0103], ["O", 0.3751, 0.0009, 0.8712], ["O", 0.6947, 0.4704, 0.0538], ["Ta", 0.274, 0.4459, 0.1855], ["O", 0.2747, 0.3598, 0.4885], ["O", 0.2769, 0.5918, 0.9751], ["Ta", 0.7661, 0.4067, 0.7388], ["O", 0.6981, 0.561, 0.4502], ["O", 0.949, 0.3047, 0.3222], ["Ta", 0.5642, 0.9077, 0.4931], ["O", 0.4683, 0.0373, 0.1279], ["O", 0.6853, 0.1129, 0.1885], ["Ta", 0.0397, 0.995, 0.0488], ["O", 0.6034, 0.0677, 0.5435], ["O", 0.4379, 0.8956, 0.5917], ["O", 0.4013, 0.391, 0.6605], ["Ta", 0.1713, 0.2631, 0.9305], ["O", 0.8405, 0.4256, 0.59], ["Ge", 0.19, 0.7106, 0.2655], ["O", 0.5687, 0.9532, 0.331], ["O", 0.3183, 0.5827, 0.729], ["O", 0.9925, 0.0822, 0.3565], ["O", 0.5586, 0.2772, 0.0437], ["O", 0.0848, 0.6932, 0.3732], ["O", 0.5009, 0.2423, 0.4196], ["Ta", 0.6045, 0.6697, 0.7936], ["O", 0.8845, 0.9593, 0.9945], ["O", 0.8948, 0.5292, 0.3426], ["O", 0.118, 0.9586, 0.4754], ["Ta", 0.9628, 0.1841, 0.7055], ["Ge", 0.081, 0.6501, 0.5183], ["O", 0.6235, 0.317, 0.6235], ["O", 0.1629, 0.5285, 0.5451], ["Ta", 0.1408, 0.9939, 0.3068], ["Ge", 0.2996, 0.4995, 0.8557], ["O", 0.2356, 0.1784, 0.7857], ["Ta", 0.9136, 0.1935, 0.4348], ["O", 0.2959, 0.6036, 0.2529], ["O", 0.6588, 0.0808, 0.946], ["Ta", 0.3286, 0.5079, 0.5666], ["O", 0.7335, 0.5704, 0.7516], ["O", 0.7034, 0.8644, 0.5734], ["Ta", 0.5388, 0.4366, 0.0028], ["O", 0.4532, 0.5147, 0.4547], ["O", 0.7835, 0.9836, 0.7787], ["O", 0.7503, 0.2257, 0.4281], ["O", 0.2303, 0.8559, 0.3004], ["O", 0.8584, 0.4256, 0.874], ["Ta", 0.0891, 0.9164, 0.6238], ["Ge", 0.6222, 0.2125, 0.5073], ["O", 0.0391, 0.0385, 0.7267], ["Ta", 0.3374, 0.2315, 0.4232], ["O", 0.1164, 0.8889, 0.9576], ["Ge", 0.8126, 0.9487, 0.6356], ["O", 0.9388, 0.4501, 0.109], ["Ta", 0.3428, 0.0843, 0.7233], ["Ge", 0.5076, 0.3222, 0.7389], ["O", 0.478, 0.1757, 0.7552], ["Ge", 0.8268, 0.4035, 0.0208], ["Ge", 0.6002, 0.9863, 0.1886], ["Ta", 0.2252, 0.7532, 0.9855], ["O", 0.342, 0.844, 0.0413], ["O", 0.204, 0.0163, 0.1323], ["O", 0.6896, 0.7926, 0.8654], ["O", 0.009, 0.2476, 0.5609], ["Ge", 0.8418, 0.5371, 0.4845], ["O", 0.1335, 0.7185, 0.1231], ["O", 0.1376, 0.7552, 0.6171], ["Ta", 0.736, 0.9369, 0.9343], ["O", 0.8159, 0.2418, 0.7385], ["O", 0.6219, 0.3747, 0.8299], ["O", 0.6629, 0.8941, 0.0853], ["O", 0.9344, 0.8591, 0.6274], ["Ge", 0.9762, 0.4378, 0.2557], ["O", 0.5531, 0.7511, 0.4387], ["O", 0.2, 0.3683, 0.059], ["O", 0.2984, 0.1753, 0.9958], ["O", 0.1865, 0.4043, 0.8373], ["O", 0.5454, 0.5863, 0.9145], ["O", 0.3394, 0.6823, 0.5494], ["O", 0.2394, 0.1192, 0.3417], ["O", 0.4662, 0.7681, 0.776], ["O", 0.2496, 0.9347, 0.6861], ["O", 0.3343, 0.1348, 0.5617], ["O", 0.4162, 0.3989, 0.8833], ["O", 0.8105, 0.2535, 0.041], ["O", 0.3276, 0.3259, 0.2725]]}, "structure_after_r2scan": {"lattice_angstrom": [[11.8, -0.072, 0.22], [-0.072, 11.711, -0.333], [0.22, -0.333, 11.144]], "sites_fractional": [["O", 0.5447, 0.5997, 0.6539], ["Ge", 0.6682, 0.189, 0.0539], ["Ta", 0.354, 0.8056, 0.7051], ["O", 0.9338, 0.6161, 0.5659], ["O", 0.8679, 0.0872, 0.5637], ["O", 0.0173, 0.9415, 0.2082], ["O", 0.1189, 0.4768, 0.2518], ["Ge", 0.5595, 0.6184, 0.5003], ["O", 0.0247, 0.2502, 0.8455], ["O", 0.2554, 0.7491, 0.8233], ["Ta", 0.3415, 0.0099, 0.0238], ["O", 0.4297, 0.4772, 0.115], ["O", 0.0687, 0.1305, 0.0135], ["O", 0.373, 0.9808, 0.8564], ["O", 0.6939, 0.4704, 0.0627], ["Ta", 0.2732, 0.4532, 0.1866], ["O", 0.2669, 0.3563, 0.5013], ["O", 0.2634, 0.577, 0.9866], ["Ta", 0.7606, 0.403, 0.7299], ["O", 0.6984, 0.5827, 0.4566], ["O", 0.9591, 0.3198, 0.3313], ["Ta", 0.5664, 0.9205, 0.4921], ["O", 0.4639, 0.0283, 0.1216], ["O", 0.6654, 0.1217, 0.1911], ["Ta", 0.0391, 0.9783, 0.0496], ["O", 0.6039, 0.0794, 0.5301], ["O", 0.4471, 0.9356, 0.6153], ["O", 0.4194, 0.3849, 0.6372], ["Ta", 0.172, 0.2416, 0.9339], ["O", 0.83, 0.4124, 0.5677], ["Ge", 0.1849, 0.7148, 0.2754], ["O", 0.562, 0.9445, 0.3243], ["O", 0.306, 0.5508, 0.7388], ["O", 0.0115, 0.1059, 0.3551], ["O", 0.5564, 0.2814, 0.042], ["O", 0.0767, 0.7019, 0.3847], ["O", 0.5054, 0.2478, 0.4086], ["Ta", 0.6102, 0.6673, 0.7983], ["O", 0.8867, 0.9548, 0.9932], ["O", 0.8846, 0.5342, 0.3331], ["O", 0.1206, 0.9712, 0.477], ["Ta", 0.9574, 0.18, 0.7166], ["Ge", 0.0749, 0.6481, 0.5276], ["O", 0.629, 0.3135, 0.622], ["O", 0.1746, 0.542, 0.531], ["Ta", 0.1463, 0.0006, 0.3071], ["Ge", 0.2927, 0.4764, 0.8665], ["O", 0.2318, 0.1559, 0.7851], ["Ta", 0.9202, 0.2085, 0.4398], ["O", 0.2906, 0.6118, 0.2598], ["O", 0.662, 0.0763, 0.9434], ["Ta", 0.3276, 0.507, 0.5732], ["O", 0.7322, 0.5644, 0.7403], ["O", 0.7065, 0.8824, 0.5537], ["Ta", 0.5446, 0.4394, 0.0052], ["O", 0.4472, 0.5304, 0.4517], ["O", 0.7921, 0.9867, 0.7693], ["O", 0.7584, 0.2225, 0.414], ["O", 0.2273, 0.8598, 0.3022], ["O", 0.8493, 0.4327, 0.8696], ["Ta", 0.0861, 0.9141, 0.623], ["Ge", 0.6268, 0.2188, 0.4897], ["O", 0.0254, 0.0313, 0.7325], ["Ta", 0.3426, 0.2408, 0.4174], ["O", 0.1078, 0.8603, 0.9555], ["Ge", 0.8203, 0.9557, 0.6168], ["O", 0.9405, 0.4406, 0.1009], ["Ta", 0.3521, 0.0809, 0.7063], ["Ge", 0.5038, 0.3263, 0.7384], ["O", 0.4707, 0.1819, 0.7571], ["Ge", 0.8227, 0.4024, 0.019], ["Ge", 0.5933, 0.9895, 0.1817], ["Ta", 0.22, 0.7416, 0.9908], ["O", 0.3338, 0.834, 0.0429], ["O", 0.2022, 0.004, 0.1257], ["O", 0.7092, 0.789, 0.8563], ["O", 0.0101, 0.2519, 0.5776], ["Ge", 0.8344, 0.5365, 0.4828], ["O", 0.127, 0.7145, 0.1325], ["O", 0.114, 0.7559, 0.6337], ["Ta", 0.7441, 0.9364, 0.9273], ["O", 0.815, 0.2451, 0.7409], ["O", 0.6199, 0.3777, 0.8309], ["O", 0.6644, 0.8961, 0.0795], ["O", 0.9326, 0.8641, 0.59], ["Ge", 0.977, 0.4428, 0.2514], ["O", 0.5426, 0.7595, 0.4633], ["O", 0.209, 0.3549, 0.0626], ["O", 0.2992, 0.1594, 0.9974], ["O", 0.191, 0.3742, 0.8375], ["O", 0.5525, 0.59, 0.9252], ["O", 0.3453, 0.6944, 0.5866], ["O", 0.2532, 0.1228, 0.3345], ["O", 0.4914, 0.7787, 0.7809], ["O", 0.2443, 0.9363, 0.6784], ["O", 0.3404, 0.1401, 0.5535], ["O", 0.4204, 0.3971, 0.8814], ["O", 0.8002, 0.2562, 0.0395], ["O", 0.3262, 0.3423, 0.2782]]}, "run_times": ["r²SCAN and HSE06 on the channel's crystal in our DFT code (8 atoms): 55 s on 16 vCPUs (Intel Xeon).", "melt, quench and vibrations of the glass with PET-MAD, 6 runs (99 atoms): 1,919 to 2,270 s each on 4 vCPUs (AMD EPYC).", "r²SCAN relaxation of the glass in our DFT code, 6 runs (99 atoms): 188 to 647 s each on 16 vCPUs (AMD EPYC, Intel Xeon).", "levels of the glass in our DFT code, once with HSE06 and twice with dielectric-dependent PBE0, 6 runs (99 atoms): 262 to 554 s each on 16 vCPUs (AMD EPYC, Intel Xeon).", "melt and quench of the insulator on the channel with PET-MAD, 10 runs (236 atoms): 943 to 2,029 s each on 16 vCPUs (AMD EPYC).", "r²SCAN relaxation of the stack in our DFT code, 10 runs (236 atoms): 318 to 1,312 s each on 16 vCPUs (AMD EPYC, Intel Xeon)."]}